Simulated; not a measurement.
{"formula": "Ni2HfSn", "space_group": "Fm-3m", "property": "the elastic constants, and the bulk, shear and Young's moduli, in HSE06", "method": {"name": "small strains in HSE06, starting from the crystal as relaxed in HSE06", "program": "dft", "run_in": "HSE06", "as_run": ["The DFT code strained the relaxed crystal in HSE06. Its stresses are corrected for a coarse k-mesh by runs of r²SCAN. r²SCAN has next to no gap there, so that correction is rough."], "in_general": "The crystal is relaxed in HSE06, with D3 dispersion if its ground state is in HSE06+D3 or has layers, chains or molecules, and strained slightly along each independent direction, in its magnetic order. Each cell's atoms are relaxed on a coarse k-mesh, and r²SCAN's change of stress on a fine one corrects for that, except in magnetic, correlated or nearly gapless insulators. The moduli are Hill's means at 0 K. The DFT code relaxes the crystal and each strained cell's atoms, and gives the stresses. Our own scripts combine them and fit the constants.", "caveats": ["Those differ slightly, which adds to the error of any difference between the runs, and can by itself fail a check."]}, "caution": "Some of these results are doubtful; see the notes after them.", "values": {"bulk_modulus_in_HSE06_in_GPa": 168, "shear_modulus_in_HSE06_in_GPa": 63, "Young's_modulus_in_HSE06_in_GPa": 168}, "structure": {"cell": {"a": 6.23}, "sites": [["Ni", "8c", 0.25, 0.25, 0.25], ["Hf", "4a", 0, 0, 0], ["Sn", "4b", 0.5, 0.5, 0.5]], "relaxed_in": "HSE06", "starting_structure": "a measured one from the Crystallography Open Database"}, "notes_on_the_results": {"notes": ["The DFT code strained the relaxed crystal in HSE06. Its stresses are corrected for a coarse k-mesh by runs of r²SCAN. r²SCAN has next to no gap there, so that correction is rough.", "Elastic constants in GPa (atoms relaxed under strains of about 2%): C₁₁ = 217, C₁₂ = 143, C₄₄ = 89.9.", "A polycrystal, by Hill's mean: bulk modulus 168 GPa, shear modulus 63.2 GPa, Young's modulus 168 GPa, Poisson's ratio 0.33.", "With 512 k-points on the coarse mesh in place of 343, the bulk and shear moduli are 168 and 62.7 GPa, and single strains' stiffnesses move by up to 2%.", "Held at the hybrid's lattice and not its own, and with its atoms relaxed, r²SCAN gives a bulk modulus of 169 GPa and a shear modulus of 56.0 GPa."], "on_the_method": {"caveats": ["With 512 k-points on the coarse mesh in place of 343, the bulk and shear moduli are 168 and 62.7 GPa, and single strains' stiffnesses move by up to 2%."]}}, "run_times": {"this_calculation": ["r²SCAN relaxation in a fixed cell for the elastic constants, 3 runs (4 atoms, 17×17×17 k-mesh): from 7 s (1 step) to 1.8 min (3 steps) on 16 vCPUs, summing to 2.4 min.", "HSE06 relaxation in a fixed cell for the elastic constants, 2 runs (4 atoms, 7×7×7 k-mesh): 61 s (2 steps) and 3.7 min (3 steps) on 16 vCPUs.", "r²SCAN single point for the elastic constants, 4 runs (4 atoms): from 7 s (7×7×7 k-mesh) to 8 s (8×8×8 k-mesh) on 4 vCPUs (Intel Xeon), summing to 30 s.", "r²SCAN single point for the elastic constants, 2 runs (4 atoms, 17×17×17 k-mesh): 66 to 69 s each on 4 vCPUs (Intel Xeon).", "HSE06 single point for the elastic constants, 2 runs (4 atoms, 8×8×8 k-mesh): 37 to 58 s each on 16 vCPUs (AMD EPYC).", "Together these used 2.5 vCPU-hours."]}}